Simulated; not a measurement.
{"material": "amorphous Sc₀.₇Sn₀.₃O₁.₆₅ on Si", "family": "amorphous insulators on silicon, germanium and other cubic channels", "design": {"channel": "Si", "host": "Sc", "guest": "Sn", "share": 0.3, "nitrogen": 0}, "what": "one cell of amorphous Sc₀.₇Sn₀.₃O₁.₆₅", "formula": "Sc28Sn12O66", "method": "Quenched from the melt with the learned potential PET-MAD, which also gave the vibrations, and relaxed with its cell in r²SCAN (our DFT code). The gap with vibrations is from one snapshot, so its difference from the gap at rest is noisy. A gap is at Γ. It passes over one filled level for every 20 anions, and up to as many empty ones that are spread over fewer than ten atoms. Our DFT code is version 0.2.0, and VASP is version 6.6.1, in our patched build r10. PET-MAD gives forces in two ways, as the gradient of its energy and by a quicker direct prediction, which needn't agree with it. This cell was quenched with the gradient, and the glasses in the method's own check against measurements with the direct forces. The optical permittivity is from r²SCAN in VASP.", "check_against_measurements": {"summary": "This method failed its check, against internal photoemission from one group on 12 channels and photoemission from seven groups on silicon. Between channels, a change in the insulator's conduction edge over the channel's valence edge was 0.68 eV off (root mean square), where 0.5 was allowed and predicting no change gives 0.70. A change of insulator was 0.69 eV off for electrons, against 0.64, and 0.87 for holes, against 0.92. Without silica, both were about twice as far off as predicting no change. Against internal photoemission, the conduction edges of insulators other than silica lay 0.5 eV too low on silicon, on average, and 0.5 eV too high on germanium. Barriers for holes were 0.7 eV too high on average, and Al₂O₃'s and HfO₂'s on silicon 0.9 to 2.3 eV too high. Nine of the alloy channels weren't compared, SiGe among them. The channel's gap, which the barrier for electrons subtracts, is unchecked, as are the density, the permittivity and the bonds.", "properties": {}}, "caveats": ["By our own rule, a cell is partly crystallised if its cations' strongest Bragg peak is over half a perfect crystal's. Glassy ones have 0.15 to 0.4 of it, and some lie between.", "The hybrid's gaps of these glasses can miss those of real films by about 2 eV either way. Silica's is 9.9 eV against a measured 8.9 (Afanas'ev and Stesmans, 2000)."], "quench_ps": 13.8, "partly_crystallised": false, "density_g_cm3": 4.778, "optical_permittivity_zz": 4.286, "gap_ev": {"r2scan": 3.295, "hse06": 4.324, "dielectric_dependent_pbe0": 4.913, "dielectric_dependent_pbe0_with_vibrations": 4.413}, "cations": {"Sc": {"anions_around": 6.25, "median_bond_angstrom": 2.131}, "Sn": {"anions_around": 5.75, "median_bond_angstrom": 2.077}}, "largest_force_left_ev_angstrom": 0.03, "structure_from_learned_potential": {"lattice_angstrom": [[10.919, 0.0, 0.0], [0.0, 10.919, 0.0], [0.0, 0.0, 10.919]], "sites_fractional": [["Sc", 0.6023, 0.8504, 0.269], ["O", 0.3851, 0.7475, 0.4513], ["O", 0.5176, 0.3392, 0.6572], ["Sc", 0.8053, 0.2613, 0.9632], ["Sn", 0.5428, 0.0361, 0.9588], ["O", 0.7431, 0.3023, 0.5487], ["O", 0.9139, 0.5343, 0.1778], ["Sn", 0.3246, 0.6516, 0.5972], ["O", 0.2284, 0.9324, 0.5197], ["O", 0.8112, 0.0789, 0.6362], ["O", 0.5482, 0.1418, 0.8097], ["O", 0.7226, 0.0908, 0.9772], ["O", 0.2279, 0.2788, 0.6556], ["O", 0.5951, 0.4409, 0.3666], ["Sn", 0.8691, 0.4405, 0.7572], ["Sc", 0.419, 0.9239, 0.5345], ["Sn", 0.411, 0.1209, 0.2789], ["O", 0.8704, 0.1946, 0.3068], ["Sc", 0.4641, 0.7799, 0.837], ["Sc", 0.0839, 0.2247, 0.7758], ["O", 0.2333, 0.0743, 0.3293], ["Sc", 0.4969, 0.6078, 0.0631], ["Sc", 0.5576, 0.362, 0.1953], ["Sn", 0.4732, 0.599, 0.3604], ["O", 0.0569, 0.1994, 0.4481], ["O", 0.5855, 0.1943, 0.2924], ["O", 0.0205, 0.9648, 0.3441], ["Sc", 0.668, 0.6982, 0.6027], ["O", 0.4092, 0.4999, 0.2123], ["O", 0.5042, 0.6392, 0.6894], ["O", 0.5008, 0.7152, 0.2177], ["O", 0.1303, 0.2891, 0.1832], ["Sc", 0.0332, 0.5671, 0.331], ["Sc", 0.5564, 0.2873, 0.474], ["O", 0.6376, 0.6742, 0.4232], ["Sn", 0.0304, 0.7149, 0.8739], ["O", 0.5817, 0.8648, 0.6045], ["O", 0.9019, 0.2459, 0.797], ["O", 0.3718, 0.241, 0.4251], ["Sc", 0.2672, 0.3919, 0.2839], ["Sc", 0.7549, 0.5648, 0.3132], ["O", 0.8816, 0.4666, 0.402], ["Sc", 0.1659, 0.4387, 0.5714], ["Sc", 0.5773, 0.4984, 0.7976], ["Sc", 0.7395, 0.1229, 0.1848], ["Sn", 0.7062, 0.9774, 0.5316], ["O", 0.1276, 0.3401, 0.9344], ["Sc", 0.2126, 0.1267, 0.5167], ["O", 0.4025, 0.0655, 0.0848], ["O", 0.0703, 0.7456, 0.2499], ["Sn", 0.0496, 0.1388, 0.2668], ["Sc", 0.192, 0.8825, 0.3453], ["Sc", 0.7873, 0.5867, 0.0414], ["O", 0.4376, 0.4896, 0.9275], ["Sc", 0.2235, 0.9519, 0.7386], ["O", 0.3787, 0.9502, 0.8757], ["O", 0.0853, 0.0696, 0.6665], ["O", 0.2552, 0.5296, 0.7169], ["O", 0.0664, 0.8216, 0.7229], ["O", 0.9926, 0.3776, 0.6252], ["O", 0.1535, 0.0853, 0.8896], ["O", 0.1196, 0.8411, 0.984], ["O", 0.9398, 0.1804, 0.0653], ["O", 0.6118, 0.8775, 0.8923], ["O", 0.873, 0.7299, 0.9607], ["O", 0.1311, 0.5877, 0.9644], ["O", 0.8872, 0.4524, 0.9483], ["O", 0.7028, 0.3584, 0.8236], ["O", 0.3726, 0.2743, 0.1718], ["Sc", 0.2661, 0.4622, 0.8823], ["O", 0.6523, 0.523, 0.1522], ["O", 0.4721, 0.9648, 0.3599], ["Sn", 0.4, 0.2217, 0.7305], ["Sn", 0.0143, 0.0182, 0.0036], ["O", 0.7513, 0.9392, 0.3598], ["O", 0.6254, 0.9617, 0.1298], ["O", 0.7631, 0.7439, 0.1929], ["O", 0.901, 0.9552, 0.8767], ["O", 0.3565, 0.5065, 0.475], ["O", 0.3334, 0.8052, 0.6986], ["O", 0.6289, 0.6271, 0.9296], ["O", 0.2835, 0.8337, 0.1962], ["O", 0.165, 0.5263, 0.1911], ["O", 0.3391, 0.2748, 0.8903], ["Sc", 0.29, 0.9194, 0.0382], ["Sc", 0.0395, 0.4332, 0.0739], ["O", 0.9781, 0.5959, 0.7403], ["O", 0.1503, 0.0509, 0.1209], ["O", 0.8295, 0.8304, 0.6101], ["O", 0.367, 0.7323, 0.9904], ["Sc", 0.1944, 0.6922, 0.1177], ["O", 0.8881, 0.9538, 0.1315], ["Sc", 0.2433, 0.2101, 0.036], ["Sc", 0.9358, 0.9656, 0.7015], ["Sn", 0.9024, 0.8358, 0.2804], ["Sc", 0.9783, 0.7045, 0.5869], ["O", 0.5835, 0.1142, 0.5512], ["O", 0.1365, 0.6385, 0.5217], ["O", 0.1266, 0.4214, 0.4001], ["O", 0.7411, 0.5532, 0.6845], ["Sc", 0.6912, 0.2108, 0.7014], ["O", 0.9018, 0.6968, 0.4099], ["O", 0.6976, 0.2856, 0.1076], ["Sn", 0.9036, 0.3002, 0.4648], ["Sc", 0.765, 0.8832, 0.9988], ["O", 0.3467, 0.0679, 0.6494]]}, "structure_after_r2scan": {"lattice_angstrom": [[10.855, 0.196, 0.047], [0.196, 11.008, 0.009], [0.047, 0.009, 10.879]], "sites_fractional": [["Sc", 0.6026, 0.8483, 0.2675], ["O", 0.3773, 0.746, 0.4489], ["O", 0.5148, 0.339, 0.6601], ["Sc", 0.8041, 0.2613, 0.9655], ["Sn", 0.5403, 0.0372, 0.9578], ["O", 0.7397, 0.3128, 0.5507], ["O", 0.9112, 0.5372, 0.1763], ["Sn", 0.3249, 0.6491, 0.5997], ["O", 0.2243, 0.9333, 0.5208], ["O", 0.8151, 0.0843, 0.6265], ["O", 0.5523, 0.1374, 0.8054], ["O", 0.7161, 0.0977, 0.9823], ["O", 0.2284, 0.276, 0.6554], ["O", 0.5968, 0.4393, 0.3601], ["Sn", 0.8694, 0.4417, 0.7589], ["Sc", 0.4142, 0.9137, 0.532], ["Sn", 0.4114, 0.122, 0.2787], ["O", 0.8676, 0.1918, 0.3118], ["Sc", 0.4727, 0.78, 0.8367], ["Sc", 0.0858, 0.2241, 0.7786], ["O", 0.235, 0.0739, 0.3299], ["Sc", 0.494, 0.6084, 0.0621], ["Sc", 0.5579, 0.3623, 0.1911], ["Sn", 0.4717, 0.5993, 0.3589], ["O", 0.0582, 0.2052, 0.4447], ["O", 0.5836, 0.1928, 0.2888], ["O", 0.019, 0.9654, 0.3438], ["Sc", 0.6693, 0.6986, 0.6002], ["O", 0.4051, 0.5033, 0.2129], ["O", 0.5064, 0.6411, 0.6872], ["O", 0.5033, 0.7143, 0.2174], ["O", 0.1281, 0.2879, 0.1836], ["Sc", 0.0313, 0.5666, 0.3304], ["Sc", 0.5525, 0.2937, 0.4736], ["O", 0.6354, 0.6702, 0.4233], ["Sn", 0.0323, 0.7141, 0.8721], ["O", 0.582, 0.8674, 0.6029], ["O", 0.9032, 0.2458, 0.7977], ["O", 0.3697, 0.2462, 0.4201], ["Sc", 0.2666, 0.3898, 0.2806], ["Sc", 0.7529, 0.5611, 0.3076], ["O", 0.8829, 0.4649, 0.3991], ["Sc", 0.166, 0.4397, 0.5765], ["Sc", 0.5736, 0.4978, 0.7958], ["Sc", 0.7407, 0.1209, 0.187], ["Sn", 0.7051, 0.9801, 0.5334], ["O", 0.1277, 0.3381, 0.9352], ["Sc", 0.2104, 0.1254, 0.5175], ["O", 0.3986, 0.0616, 0.0867], ["O", 0.0699, 0.7437, 0.2526], ["Sn", 0.0481, 0.1387, 0.2662], ["Sc", 0.1919, 0.8826, 0.3453], ["Sc", 0.785, 0.592, 0.0384], ["O", 0.4396, 0.4834, 0.932], ["Sc", 0.2254, 0.9522, 0.7401], ["O", 0.3815, 0.95, 0.8759], ["O", 0.0861, 0.0718, 0.668], ["O", 0.2611, 0.525, 0.7195], ["O", 0.0671, 0.8228, 0.7242], ["O", 0.992, 0.3781, 0.6257], ["O", 0.1552, 0.0815, 0.8921], ["O", 0.1177, 0.838, 0.9855], ["O", 0.9383, 0.1758, 0.0685], ["O", 0.6167, 0.8811, 0.8896], ["O", 0.8715, 0.7319, 0.956], ["O", 0.1326, 0.5861, 0.9632], ["O", 0.8855, 0.4538, 0.9483], ["O", 0.7017, 0.3601, 0.8253], ["O", 0.3742, 0.2746, 0.1657], ["Sc", 0.2698, 0.4547, 0.8843], ["O", 0.6518, 0.5238, 0.1454], ["O", 0.4726, 0.9651, 0.3618], ["Sn", 0.4025, 0.2154, 0.7262], ["Sn", 0.0144, 0.0146, 0.0053], ["O", 0.7485, 0.9383, 0.3604], ["O", 0.6248, 0.9593, 0.1281], ["O", 0.7643, 0.7432, 0.1952], ["O", 0.9002, 0.9618, 0.877], ["O", 0.3688, 0.5067, 0.4819], ["O", 0.3341, 0.8031, 0.6995], ["O", 0.6194, 0.6338, 0.9244], ["O", 0.2813, 0.8277, 0.1958], ["O", 0.1616, 0.5233, 0.1878], ["O", 0.3404, 0.2663, 0.8888], ["Sc", 0.2912, 0.9146, 0.0389], ["Sc", 0.0386, 0.434, 0.0737], ["O", 0.9785, 0.596, 0.7409], ["O", 0.1487, 0.0472, 0.1232], ["O", 0.8301, 0.8366, 0.612], ["O", 0.3663, 0.7339, 0.9872], ["Sc", 0.1929, 0.69, 0.1174], ["O", 0.8857, 0.9525, 0.133], ["Sc", 0.2426, 0.205, 0.0364], ["Sc", 0.9371, 0.9699, 0.7009], ["Sn", 0.9014, 0.8365, 0.2833], ["Sc", 0.9794, 0.7073, 0.5895], ["O", 0.5878, 0.1244, 0.5512], ["O", 0.1406, 0.6386, 0.5291], ["O", 0.134, 0.4283, 0.4037], ["O", 0.7409, 0.5553, 0.6879], ["Sc", 0.6931, 0.215, 0.7], ["O", 0.9025, 0.6976, 0.4141], ["O", 0.7086, 0.2902, 0.1172], ["Sn", 0.8998, 0.3001, 0.4661], ["Sc", 0.7662, 0.8876, 0.9977], ["O", 0.3483, 0.0633, 0.6468]]}, "run_times": ["r²SCAN and HSE06 on the channel's crystal in our DFT code (8 atoms): 26 s on 16 vCPUs (Intel Xeon).", "melt and quench of the insulator on the channel with PET-MAD, 10 runs (218 atoms): 755 to 2,742 s each on 16 vCPUs (AMD EPYC, Intel Xeon).", "r²SCAN relaxation of the stack in our DFT code, 10 runs (218 atoms): 132 to 396 s each on 16 vCPUs (AMD EPYC, Intel Xeon).", "melt, quench and vibrations of the glass with PET-MAD, on its energy's gradient, 6 runs (106 atoms): 4,299 to 4,426 s each on 4 vCPUs (AMD EPYC).", "r²SCAN relaxation of the glass in our DFT code, 6 runs (106 atoms): 90 to 235 s each on 16 vCPUs (AMD EPYC).", "levels of the glass in our DFT code, once with HSE06 and twice with dielectric-dependent PBE0, 6 runs (106 atoms): 251 to 629 s each on 16 vCPUs (AMD EPYC, Intel Xeon)."]}